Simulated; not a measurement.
{"formula": "Ca3Ni2Ge7", "space_group": "Cmmm", "property": "Bader charges", "method": {"name": "r²SCAN, with Bader's analysis of the density", "program": "our DFT code", "known_error": "In our tests on over 100 crystals, our DFT code's and VASP's mean charges of an element differed by 0.01 e in the median, and by about 0.3 e at most, in perchlorates, where our DFT code's match a calculation with all the electrons."}, "notes": ["Sites are numbered by element in the order of the structure's list, and are given only where an element's atoms differ by 0.05 e or more.", "A Bader charge is not an oxidation state: in a salt it's usually smaller, and in an alloy it also counts how the atoms share the space.", "Our own script averages the atoms' charges, and gives any maximum of the density on a bond between two like atoms of a non-metal or metalloid to those atoms.", "Electrons between the atoms, as in an electride, count as an atom's unless the density has a maximum there."], "values": {"mean_charges_e": {"Ca": 1.37, "Ni": -0.47, "Ge": -0.45}, "charges_of_unlike_sites_e": {"Ca1": 1.31, "Ca2": 1.4, "Ge1": -0.4, "Ge2": -0.76, "Ge3": -0.3, "Ge4": -0.32}, "mean_basin_volumes_Å3": {"Ca": 13.3, "Ni": 15.3, "Ge": 22.2}}, "structure": {"cell": {"a": 4.143, "b": 25.467, "c": 4.282}, "sites": [["Ca", "2a", 0, 0, 0], ["Ca", "4j", 0, 0.3172, 0.5], ["Ni", "4i", 0, 0.1295, 0], ["Ge", "2c", 0.5, 0, 0.5], ["Ge", "4i", 0, 0.2208, 0], ["Ge", "4i", 0, 0.4133, 0], ["Ge", "4j", 0, 0.0871, 0.5]], "relaxed_in": "r²SCAN", "starting_structure": "a calculated one from the Alexandria database"}, "ground_state": {"method": "r²SCAN", "program": "our DFT code", "energy_above_hull_meV_per_atom": 71, "magnetic_order": "none"}, "run_times": {"this_property": ["Our DFT code, r²SCAN single point with Bader charges (12 atoms, 480 k-points): 17 s on 16 vCPUs (AMD EPYC)."]}}